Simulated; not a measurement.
{"formula": "EuAl2", "space_group": "Fd-3m", "property": "optical response and colour of a metal", "method": {"name": "r²SCAN", "program": "dft", "known_error": "In our tests on 21 metals, its reflectance near 633 nm missed the measured one by 4 percentage points in the median, but by 19 to 28 in copper, TiN and AuAl₂, and in an earlier test by 38 in VN."}, "notes": ["The spectrum is that of independent particles, without local fields or spin–orbit coupling. The free electrons' damping isn't calculated, but taken as 0.1 eV. The transitions between bands are smeared by 0.1 eV, and their lifetimes, which would smooth peaks and dips, are left out.", "A reflectance is a flat surface's at normal incidence, and the colour is that of its mirror reflection in daylight. They and ε are means over polarisations. The film is free-standing and has that mean ε, and the sunlight is AM1.5G. The sphere is far smaller than the wavelength, and a value for a range is a mean over photon energy.", "The lowest plasmon is taken as the first energy at which ε₁ rises through zero with an ε₂ under 2, or under 5 if that zero is sharp. The strongest peak of energy loss can lie far higher. Over 8 eV ε₁ often grazes zero, so the plasmon can be many eV wide, and another zero could have counted. Its energy hasn't been tested against measurement.", "The remaining notes are on the crystal's structure and ground state.", "r²SCAN puts Eu's filled 4f levels too high, which narrows the gap of a compound of divalent Eu or closes it, and its volume can be 5% too small.", "r²SCAN can choose the wrong magnetic order in a metal."], "caution": "Some of these results are doubtful; see the notes after them.", "values": {"unscreened_plasma_energy_of_free_electrons_eV": 3.45, "least_unscreened_plasma_energy_over_polarisations_eV": 3.35, "lowest_plasmon_eV": 13.26, "interband_onset_eV": null, "reflectance_percent": {"450 nm": 58, "550 nm": 55, "633 nm": 56, "650 nm": 57}, "permittivity_at_633_nm": {"ε1": -2.1, "ε2": 21}, "interband_ε2": {"0.5 eV": 78, "0.75 eV": 67, "1 eV": 39, "1.25 eV": 25, "1.5 eV": 23, "2 eV": 20, "3 eV": 13, "5 eV": 6.4}, "plasmonic_quality_−ε1/ε2_at_633_nm": 0.1, "colour_CIELAB": {"L*": 79, "a*": 1, "b*": -2, "C*": 2}, "sunlight_absorbed_by_an_opaque_piece_percent": 39, "daylight_through_a_10_nm_film_percent": 22, "absorption_of_a_small_sphere_in_water_um2_per_um3": {"400 to 700 nm": 15, "700 to 1350 nm": 5.4}, "mean_interband_ε2_from_800_to_2500_nm": 44}, "structure": {"origin_choice": 2, "cell": {"a": 8.042}, "sites": [["Eu", "8a", 0.125, 0.125, 0.125], ["Al", "16d", 0.5, 0.5, 0.5]], "relaxed_in": "r²SCAN", "starting_structure": "a calculated one from the Materials Project"}, "ground_state": {"method": "r²SCAN", "program": "dft", "energy_above_hull_meV_per_atom": 0, "magnetic_order": "antiferromagnetic"}, "notes_on_the_results": {"notes": ["The free electrons' plasma energy is 3.45 eV (3.6 at 45° from b, 3.4 along a and 3.4 at 45° from b). With the transitions between bands, the lowest plasmon lies at 13.26 eV, where the mean ε₁ rises through zero and ε₂, with the free electrons' part, is 0.22.", "The mean ε₂ of the transitions between bands is already over 1 at 0.3 eV, the lowest energy that is looked at, so no onset is given. A clear window, in which it stays under 1 just above the plasmon, is looked for only where the plasmon lies under 5 eV.", "The absorption of a small sphere of it in water has no strong, clear peak between 0.5 and 5 eV, but rises to 70 μm² per μm³ by 5 eV. The sphere's plasmon needs ε₁ near −3.5 and a small ε₂.", "These are the figures of the magnetic order that is given, and can change much with that order. The plasma energy and colour can be far off if the moments are false. Its magnetic order, with its orbitals, has less symmetry than the structure, and so adds to any difference between polarisations. Domains, or warmth, would average that part out. r²SCAN misplaces the f levels of Eu, so the transitions from or to them are unreliable.", "The remaining notes are on the crystal's structure and ground state.", "Learned potentials relaxed some other structures of this formula and put them higher, and DFT didn't calculate them, so one may still be lower."]}, "run_times": {"this_property": ["r²SCAN single point with independent-particle optics (12 atoms, 432 k-points, 122 empty bands, spin-polarised): 24 min on 16 vCPUs (AMD EPYC)."]}}